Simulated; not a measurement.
{"series": "On ScF₃(100) at its fivefold site, MCl₃ hands one Cl to one Sc atom, and leaves with one of the surface's halogen atoms", "what_changes": "the central atom M", "about": "These values are gathered from the members' own records, and the series may have further members that aren't given here. A pair of members is compared in the methods that have both. The methods disagree on it if two put it in opposite orders, each by more than any stated margin, and it's otherwise too close to tell if one is within that margin. Signs are counted likewise. A percentage is null where the mean size is within the margin. Agreement between methods doesn't show that they're right.", "quantities": [{"quantity": "the largest rise on the whole way from the reactants to the products, any desorption included, in eV", "methods_and_checks": ["A model of a step in thermal atomic layer etching. Materials and reagents are varied systematically, so this pair needn't be a known or workable etch. A star marks what is bound to the surface. Each gas is the one written molecule, though some would condense or form dimers, as those of Al and Ga do strongly. Plane-wave PAW DFT on slabs in the DFT code, with no zero-point terms. A learned potential proposed the structures, r²SCAN+rVV10 converged them, and any other method is a single point on those. This sort missed our check against the temperatures at which chlorosilanes begin to exchange Cl for F on fluoride powders, which tests only an order. Over 14 cases, the path's highest point over the free reagent in r²SCAN+rVV10 put 16 of 22 like pairs (73%) in the measured order, where the mark was 75% and chance gives 50%. No other reagent or sort of surface was tested. Si(CH₃)₄, which doesn't react, lay above SiCl₄ on 5 of the 5 fluorides that have both values, where the mark was 5 of 6. No single step's measured barrier was found. RPBE has no dispersion term, so can put a state that dispersion binds, as it does a large adsorbed molecule, far too high. The methods' agreement is therefore also counted without it. A search with twice the effort and another seed led DFT to a highest saddle or a product over 0.1 eV lower in 8 of 28 repeated cases (by up to 1.19 eV), and to another sort of outcome in 3. On bare oxides alone, it found a lower one in 4 of 7. "], "members": [{"member": "B", "note": "F* + BCl₃ → Cl* + BFCl₂. B goes to a terminal F that isn't bonded to that Sc atom. The B–F bond is already made at the path's start, so its saddle is only a later part's, and an earlier one may lie higher. In r²SCAN+rVV10 this path's own products lie 0.5 eV above the saddle. In r²SCAN+rVV10 it is the leaving molecule's desorption (with any later settling of the surface), after the exchange, from the most strongly bound state that a separate search found, into which no path was calculated. Along the path alone it's 1.30 eV. Its own record lists a doubt.", "r²SCAN+rVV10": 1.52, "HSE06-D3(BJ)": 1.41, "rev-vdW-DF2": 1.17, "RPBE": 0.27, "ωB97M-V": 1.53}, {"member": "Ga", "note": "F* + GaCl₃ → Cl* + GaFCl₂. Ga goes to a terminal F that isn't bonded to that Sc atom. In r²SCAN+rVV10 it is the leaving molecule's desorption (with any later settling of the surface), after the exchange, from the most strongly bound state that a separate search found, into which no path was calculated. Along the path alone it's 2.61 eV. No saddle was found on its path.", "r²SCAN+rVV10": 2.97, "HSE06-D3(BJ)": 2.7, "rev-vdW-DF2": 2.33, "RPBE": 1.19, "ωB97M-V": 2.98}], "agreement": {"margin": 0.03, "all methods but RPBE": {"on_each_member's_sign": {"agree": 2, "disagree": 0}, "on_each_pair's_order": {"agree": 1, "disagree": 0}}, "all methods": {"on_each_member's_sign": {"agree": 2, "disagree": 0}, "on_each_pair's_order": {"agree": 1, "disagree": 0}}, "HSE06-D3(BJ) against r²SCAN+rVV10": {"on_each_member's_sign": {"agree": 2, "disagree": 0}, "on_each_pair's_order": {"agree": 1, "disagree": 0}, "mean_difference": -0.19, "mean_absolute_difference_as_percent_of_the_mean_size": 8.5, "mean_absolute_difference_in_changes_between_members_as_percent_of_their_mean_size": 11.0}, "rev-vdW-DF2 against r²SCAN+rVV10": {"on_each_member's_sign": {"agree": 2, "disagree": 0}, "on_each_pair's_order": {"agree": 1, "disagree": 0}, "mean_difference": -0.495, "mean_absolute_difference_as_percent_of_the_mean_size": 22.0, "mean_absolute_difference_in_changes_between_members_as_percent_of_their_mean_size": 20.0}, "ωB97M-V against r²SCAN+rVV10": {"on_each_member's_sign": {"agree": 2, "disagree": 0}, "on_each_pair's_order": {"agree": 1, "disagree": 0}, "mean_difference": 0.01, "mean_absolute_difference_as_percent_of_the_mean_size": 0.4, "mean_absolute_difference_in_changes_between_members_as_percent_of_their_mean_size": 0.0}, "RPBE against r²SCAN+rVV10": {"on_each_member's_sign": {"agree": 2, "disagree": 0}, "on_each_pair's_order": {"agree": 1, "disagree": 0}, "mean_difference": -1.52, "mean_absolute_difference_as_percent_of_the_mean_size": 67.5, "mean_absolute_difference_in_changes_between_members_as_percent_of_their_mean_size": 36.6}}}, {"quantity": "the adsorption energy, in eV", "methods_and_checks": ["A model of a step in thermal atomic layer etching. Materials and reagents are varied systematically, so this pair needn't be a known or workable etch. A star marks what is bound to the surface. Each gas is the one written molecule, though some would condense or form dimers, as those of Al and Ga do strongly. Plane-wave PAW DFT on slabs in the DFT code, with no zero-point terms. A learned potential proposed the structures, r²SCAN+rVV10 converged them, and any other method is a single point on those. This sort missed our check against the temperatures at which chlorosilanes begin to exchange Cl for F on fluoride powders, which tests only an order. Over 14 cases, the path's highest point over the free reagent in r²SCAN+rVV10 put 16 of 22 like pairs (73%) in the measured order, where the mark was 75% and chance gives 50%. No other reagent or sort of surface was tested. Si(CH₃)₄, which doesn't react, lay above SiCl₄ on 5 of the 5 fluorides that have both values, where the mark was 5 of 6. No single step's measured barrier was found. RPBE has no dispersion term, so can put a state that dispersion binds, as it does a large adsorbed molecule, far too high. The methods' agreement is therefore also counted without it. A search with twice the effort and another seed led DFT to a highest saddle or a product over 0.1 eV lower in 8 of 28 repeated cases (by up to 1.19 eV), and to another sort of outcome in 3. On bare oxides alone, it found a lower one in 4 of 7. "], "members": [{"member": "B", "note": "F* + BCl₃ → Cl* + BFCl₂. The gas is bound as an adduct, by its B to the surface's F. Its own record lists a doubt.", "r²SCAN+rVV10": -1.27, "HSE06-D3(BJ)": -1.19, "rev-vdW-DF2": -0.95, "RPBE": -0.01, "ωB97M-V": -1.31}, {"member": "Ga", "note": "F* + GaCl₃ → Cl* + GaFCl₂. The gas is bound as an adduct, by its Ga to the surface's F.", "r²SCAN+rVV10": -2.21, "HSE06-D3(BJ)": -2.0, "rev-vdW-DF2": -1.65, "RPBE": -0.46, "ωB97M-V": -2.2}], "agreement": {"margin": 0.03, "all methods but RPBE": {"on_each_member's_sign": {"agree": 2, "disagree": 0}, "on_each_pair's_order": {"agree": 1, "disagree": 0}}, "all methods": {"on_each_member's_sign": {"agree": 1, "disagree": 0, "too_close_to_tell": 1}, "on_each_pair's_order": {"agree": 1, "disagree": 0}}, "HSE06-D3(BJ) against r²SCAN+rVV10": {"on_each_member's_sign": {"agree": 2, "disagree": 0}, "on_each_pair's_order": {"agree": 1, "disagree": 0}, "mean_difference": 0.145, "mean_absolute_difference_as_percent_of_the_mean_size": 8.3, "mean_absolute_difference_in_changes_between_members_as_percent_of_their_mean_size": 13.8}, "rev-vdW-DF2 against r²SCAN+rVV10": {"on_each_member's_sign": {"agree": 2, "disagree": 0}, "on_each_pair's_order": {"agree": 1, "disagree": 0}, "mean_difference": 0.44, "mean_absolute_difference_as_percent_of_the_mean_size": 25.3, "mean_absolute_difference_in_changes_between_members_as_percent_of_their_mean_size": 25.5}, "ωB97M-V against r²SCAN+rVV10": {"on_each_member's_sign": {"agree": 2, "disagree": 0}, "on_each_pair's_order": {"agree": 1, "disagree": 0}, "mean_difference": -0.015, "mean_absolute_difference_as_percent_of_the_mean_size": 1.4, "mean_absolute_difference_in_changes_between_members_as_percent_of_their_mean_size": 5.3}, "RPBE against r²SCAN+rVV10": {"on_each_member's_sign": {"agree": 1, "disagree": 0, "too_close_to_tell": 1}, "on_each_pair's_order": {"agree": 1, "disagree": 0}, "mean_difference": 1.5, "mean_absolute_difference_as_percent_of_the_mean_size": 86.5, "mean_absolute_difference_in_changes_between_members_as_percent_of_their_mean_size": 52.1}}}, {"quantity": "the reaction energy, in eV", "methods_and_checks": ["A model of a step in thermal atomic layer etching. Materials and reagents are varied systematically, so this pair needn't be a known or workable etch. A star marks what is bound to the surface. Each gas is the one written molecule, though some would condense or form dimers, as those of Al and Ga do strongly. Plane-wave PAW DFT on slabs in the DFT code, with no zero-point terms. A learned potential proposed the structures, r²SCAN+rVV10 converged them, and any other method is a single point on those. This sort missed our check against the temperatures at which chlorosilanes begin to exchange Cl for F on fluoride powders, which tests only an order. Over 14 cases, the path's highest point over the free reagent in r²SCAN+rVV10 put 16 of 22 like pairs (73%) in the measured order, where the mark was 75% and chance gives 50%. No other reagent or sort of surface was tested. Si(CH₃)₄, which doesn't react, lay above SiCl₄ on 5 of the 5 fluorides that have both values, where the mark was 5 of 6. No single step's measured barrier was found. RPBE has no dispersion term, so can put a state that dispersion binds, as it does a large adsorbed molecule, far too high. The methods' agreement is therefore also counted without it. A search with twice the effort and another seed led DFT to a highest saddle or a product over 0.1 eV lower in 8 of 28 repeated cases (by up to 1.19 eV), and to another sort of outcome in 3. On bare oxides alone, it found a lower one in 4 of 7. "], "members": [{"member": "B", "note": "F* + BCl₃ → Cl* + BFCl₂. Its own record lists a doubt.", "r²SCAN+rVV10": -0.56, "HSE06-D3(BJ)": -0.49, "rev-vdW-DF2": -0.42, "RPBE": -0.22, "ωB97M-V": -0.63}, {"member": "Ga", "note": "F* + GaCl₃ → Cl* + GaFCl₂.", "r²SCAN+rVV10": 0.39, "HSE06-D3(BJ)": 0.47, "rev-vdW-DF2": 0.47, "RPBE": 0.65, "ωB97M-V": 0.35}], "agreement": {"margin": 0.03, "all methods but RPBE": {"on_each_member's_sign": {"agree": 2, "disagree": 0}, "on_each_pair's_order": {"agree": 1, "disagree": 0}}, "all methods": {"on_each_member's_sign": {"agree": 2, "disagree": 0}, "on_each_pair's_order": {"agree": 1, "disagree": 0}}, "HSE06-D3(BJ) against r²SCAN+rVV10": {"on_each_member's_sign": {"agree": 2, "disagree": 0}, "on_each_pair's_order": {"agree": 1, "disagree": 0}, "mean_difference": 0.075, "mean_absolute_difference_as_percent_of_the_mean_size": 15.8, "mean_absolute_difference_in_changes_between_members_as_percent_of_their_mean_size": 1.1}, "rev-vdW-DF2 against r²SCAN+rVV10": {"on_each_member's_sign": {"agree": 2, "disagree": 0}, "on_each_pair's_order": {"agree": 1, "disagree": 0}, "mean_difference": 0.11, "mean_absolute_difference_as_percent_of_the_mean_size": 23.2, "mean_absolute_difference_in_changes_between_members_as_percent_of_their_mean_size": 6.3}, "ωB97M-V against r²SCAN+rVV10": {"on_each_member's_sign": {"agree": 2, "disagree": 0}, "on_each_pair's_order": {"agree": 1, "disagree": 0}, "mean_difference": -0.055, "mean_absolute_difference_as_percent_of_the_mean_size": 11.6, "mean_absolute_difference_in_changes_between_members_as_percent_of_their_mean_size": 3.2}, "RPBE against r²SCAN+rVV10": {"on_each_member's_sign": {"agree": 2, "disagree": 0}, "on_each_pair's_order": {"agree": 1, "disagree": 0}, "mean_difference": 0.3, "mean_absolute_difference_as_percent_of_the_mean_size": 63.2, "mean_absolute_difference_in_changes_between_members_as_percent_of_their_mean_size": 8.4}}}]}